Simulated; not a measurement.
{"formula": "Te2O3F2", "space_group": "P-1", "property": "point defect", "of": {"defect": "O vacancy", "site": ["O", "2i", 0.3874, 0.1504, 0.0699]}, "method": {"name": "r²SCAN+rVV10 supercell at one k-point, searched from several starting structures in PBEsol, corrected for its size, and set against HSE06's band edges", "program": "VASP 6.6.1, with our DFT code for the band edges and the permittivity, and pydefect 0.10.1 for the correction", "known_error": "Seven anion vacancies' levels were 0.6 eV from measured ones on average; formation energies were 0.5 eV off for Schottky and Frenkel pairs, nearly all in halides, and a like calculation of neutral oxygen vacancies was 0.8 eV off."}, "notes": ["Charges from +2 to −4 were calculated, in a supercell of 70 atoms whose images lie 9.9 Å apart. There, at one mean-value k-point, away from Γ, VASP relaxed 22 defect structures with PBEsol, and then, with r²SCAN+rVV10, the best at each charge that the defect held. A relaxation stops, often at its first step in the second functional, once it is predicted to gain under 4 meV more in the first or 8 meV in the second, and that gain is counted. One that runs out of steps may have up to 50 meV left. The size correction (after Kumagai and Oba) uses a static permittivity of 8 to 21 by axis. Of three sites it is on the one that is lowest at a charge of +2, by 0.07 and 0.15 eV in PBEsol. Its other charges were started only there, and on another site its levels may differ.", "The remaining notes are on the crystal's structure and ground state.", "The gap in r²SCAN+rVV10 is typically 20 to 30% too narrow, by our tests."], "caution": "Some of these results are doubtful; see the notes after them.", "values": {"host_band_gap_eV": 4.66, "stable_charges": [2, 0, -2], "further_charges_may_be_stable": true, "transition_levels": [{"charges": "+2/0", "above_valence_band_eV": 2.22, "below_conduction_band_eV": 2.44}, {"charges": "0/-2", "above_valence_band_eV": 3.34, "below_conduction_band_eV": 1.32}], "formation_energy_with_fermi_level_at_valence_band_top_eV": {"+2": -3.16, "+1": -0.34, "0": 1.28, "-1": 5.04, "-2": 7.96}, "formation_energy_with_fermi_level_in_mid_gap_eV": 1.28, "growth_for_these_energies": {"favours_the_defect": "most", "chemical_potentials_from_elements_at_0_K_eV": {"O": -1.75}, "in_equilibrium_with": ["elemental Te", "solid TeOF₂ from the Materials Project"]}, "opposite_growth": {"chemical_potentials_from_elements_at_0_K_eV": {"O": -1.1}, "in_equilibrium_with": ["O₂ gas at 1000 K and 1 bar"], "adds_to_formation_energy_eV": 0.65}, "capture_of_a_carrier": {"charge_before": -2, "captures": "hole", "zero_phonon_line_eV": 2.92, "relaxation_energy_eV": 1.09, "mean_phonon_energy_meV": 42, "huang_rhys_factor": 26.0, "classical_barrier_to_nonradiative_capture_eV": 0.77, "emission_peak_if_radiative_eV": 1.83, "emission_width_at_300_K_eV": 0.62}}, "structure": {"cell": {"a": 5.073, "b": 6.225, "c": 6.821, "alpha": 98.32, "beta": 110.6, "gamma": 92.58}, "sites": [["Te", "2i", 0.1189, 0.4026, 0.2151], ["Te", "2i", 0.364, 0.0279, 0.7552], ["O", "2i", 0.0104, 0.8726, 0.7044], ["O", "2i", 0.14, 0.6838, 0.0665], ["O", "2i", 0.3874, 0.1504, 0.0699], ["F", "2i", 0.1762, 0.4606, 0.708], ["F", "2i", 0.3897, 0.8019, 0.5224]], "relaxed_in": "r²SCAN+rVV10", "starting_structure": "a calculated one from the Materials Project"}, "ground_state": {"method": "r²SCAN+rVV10", "program": "our DFT code", "energy_above_hull_meV_per_atom": 0, "magnetic_order": "none"}, "notes_on_the_results": {"notes": ["Aligned by the mean electrostatic potential, HSE06's valence-band top lies 0.54 eV below r²SCAN+rVV10's, and its conduction-band bottom 0.32 eV above r²SCAN+rVV10's, whose gap is 3.80 eV with the supercell's settings. These values leave out spin–orbit coupling, which narrows the ground state's gap by 0.06 eV. Unless it is said below, a deep level stays put while those edges move, so its depth changes by that edge's shift.", "The level (+2/0) takes more than one electron at once (negative U), and there the charge +1 lies 0.60 eV higher. The level (0/−2) takes more than one electron at once (negative U), and there the charge −1 lies 0.42 eV higher.", "At a charge of +2, one F atom nearby moves 2.6 Å, into the empty site, and then has 3 Te at 2.16 to 2.56 Å and 1 O at 2.50 Å. At a charge of 0, its 2 nearest Te (at first 1.92 to 2.13 Å away) move about 0.1 Å inwards. At a charge of −2, its 2 nearest Te (at first 1.92 to 2.13 Å away) move by up to 0.1 Å outwards and 0.7 Å inwards. At a charge of −4, its 2 nearest Te (at first 1.92 to 2.13 Å away) move by up to 0.1 Å outwards and 0.6 Å inwards.", "At a charge of −2 the defect can capture a hole from the valence-band top, which frees 2.92 eV. The atoms then move, by 5.4 amu^½ Å in mass-weighted distance, and give 1.09 eV to phonons, so the emission peaks at 1.83 eV. Of that relaxation, 0.27 eV is the correction for the cell's size, mostly for the ions' polarisation beyond it. The motion and its forces are only those within the cell. By the forces that set off that motion, the phonons' mean energy is 42 meV, and so the Huang–Rhys factor is 26. That makes the band 0.50 eV wide at half its height in the cold, and 0.62 eV at 300 K. The two states' parabolas cross 0.77 eV up, which is the classical barrier to capture without light. Any error in HSE06's gap passes into these energies. This capture is at the level (−1/−2), 2.92 eV above the valence-band top and 1.74 eV below the conduction-band bottom. That isn't among the levels above, since the state at a charge of −1 misses being stable by 0.42 eV where it comes nearest. In that state, with one unpaired electron and 64% of the atoms' spin on three Te and one O, its 2 nearest Te (at first 1.92 to 2.13 Å away) move by up to 0.4 Å inwards. Stiff modes rule the phonons' mean energy, so the Huang–Rhys factor is a lower bound. The hole is taken from its band's edge, though by this method it first traps itself in this crystal, by 0.60 eV, which would lower the zero-phonon line by as much. In our tests in GaN, this method's emission peaks were 0.15 to 0.9 eV too low.", "At a charge of −4 the defect has more electrons than its kind usually holds. The extra electrons may be trapped on the host's atoms beside it, and no run shows whether they would be lower if trapped far away.", "At a charge of −4, but for the move of the conduction-band bottom to HSE06's, electrons are bound hardly more deeply than in the perfect crystal, if at all, and may lie on the host. So that charge isn't counted. With the Fermi level at the valence-band top, F on O's site and a distant vacancy of F together cost 0.6 eV less, so there this vacancy may turn into such a pair. Whether a charge more negative than −2 is stable isn't known, since that turns on an energy that this method can't give.", "These numbers aren't settled, and are only for information. With the Fermi level at the valence-band top, the formation energy came out at 12.26 eV at a charge of −3 and 16.25 eV at −4. Counted from the valence-band top, the runs put the level (−2/−4) at 4.15 eV.", "F₂ and O₂ are taken as no richer than at 1000 K and 1 bar, and all else is at 0 K. With the Fermi level less than 1.58 eV above the valence-band top, or less than 0.68 eV below the conduction-band bottom, its energy is below zero, so it would form until it had pushed the Fermi level back.", "At a charge of +2 it has in effect become F on O's site beside a vacancy of F. No barrier to that change was calculated, so a plain vacancy may persist, with other levels. Only the nearest neighbours are listed, so longer bonds may be left out. HSE06 often makes so wide a gap too narrow, by a few tenths of an eV or, in the widest, by over 2 eV, so levels may lie further from one edge or both than is given, and one just inside the true gap may be missed. The edges' error also passes into the formation energies of charged states, and of those with a shallow or localised carrier."]}, "run_times": {"this_property": ["Our DFT code, r²SCAN single point (14 atoms, 48 k-points): 10 s on 4 vCPUs (AMD EPYC).", "Our DFT code, r²SCAN single point (14 atoms, 210 k-points): 9 s on 16 vCPUs (AMD EPYC).", "Our DFT code, r²SCAN single point with band energies, 2 runs (14 atoms): 8 s (112 k-points, bands at 4 k-points) and 11 s (48 k-points, bands at 179 k-points) on 16 vCPUs (AMD EPYC).", "Our DFT code, r²SCAN single point with band energies, 2 runs (14 atoms, 48 k-points): 11 s (bands at 15 k-points) and 12 s (bands at 38 k-points) on 4 vCPUs (AMD EPYC).", "Our DFT code, HSE06 single point with band energies (14 atoms, 36 k-points, bands at 6 k-points): 83 s on 16 vCPUs (AMD EPYC).", "Our DFT code, r²SCAN DFPT Γ-point phonons, permittivity and Born charges with their ground state (14 atoms, 48 k-points, further k-points of its own for the field's response): 34 s on 16 vCPUs (AMD EPYC).", "pydefect, finite-size charge corrections, 26 runs: 2 to 3 s each on 4 vCPUs (AMD EPYC), summing to 73 s.", "Its runs, timed or not, include those on the perfect crystal, and any on an element, but not those behind its hull of competing phases."]}}